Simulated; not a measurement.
{"formula": "Ta2CrMn8Al", "space_group": "Cm", "property": "orbital make-up of the electronic states", "method": {"name": "r²SCAN, with Löwdin's projections of the states", "program": "our DFT code", "known_error": "In our tests on 61 crystals, our DFT code and VASP agreed within 0.05 eV on a centre and 1 point on a share nine times in ten, but another choice of orbitals often changes a share by 10 to 60% of itself, and typically moves a centre by 0.1 eV, or by 0.3 for an early metal's d and 0.7 for a metal's p."}, "notes": ["Our DFT code projects the states on free atoms' orbitals, made orthogonal by Löwdin's method, and our own script averages over energy, so counts and shares are approximate.", "A shell's centre is the mean energy of the middle 80% of its filled states, over all its element's atoms, and its marks are the means around their 10% and 90% points. Its count includes its share of the bonds, so a formally empty shell has one too.", "Energies are from the Fermi level, and states are counted down to −12 eV, or −17 for Ta 5d, Cr 3d and Al 3p. A shell may have gaps between its marks, so its centre is a mean and needn't be a level. Weight in a distant band can pull a mark far out, and the centre too.", "Densities of states are of both spins, and are converged to about 5%, except beside narrow peaks and in dips. Those at the Fermi level are averaged over about 0.1 eV, so beside a steep edge they take in its tail.", "The rest of the states lies in shells that aren't named, such as most elements' outer s, or in no orbital, as between the atoms. Most metals' empty p shells aren't projected on, so their neighbours' counts and shares take in part of that weight.", "These states are calculated without spin–orbit coupling, which would split Ta 5d.", "The remaining notes are on the crystal's structure and ground state.", "r²SCAN puts the magnetic metals Cr, Fe and Co too low in energy beside many of their compounds, so one that has been made can seem unstable, most of all where that element is among its competing phases.", "r²SCAN can give a metal moments that are too large, or that the real one lacks, and can choose the wrong order."], "values": {"filled_shells": {"Ta 5d": {"electrons_per_atom": 4.2, "centre_eV": -2.25, "lower_mark_eV": -4.6, "upper_mark_eV": -0.5}, "Cr 3d": {"electrons_per_atom": 5.0, "centre_eV": -2.07, "lower_mark_eV": -3.9, "upper_mark_eV": -0.7}, "Mn 3d": {"electrons_per_atom": 5.7, "centre_eV": -2.85, "lower_mark_eV": -4.4, "upper_mark_eV": -0.9}, "Al 3p": {"electrons_per_atom": 2.7, "centre_eV": -3.45, "lower_mark_eV": -5.9, "upper_mark_eV": -0.9}}, "states_at_the_fermi_level_per_eV_per_atom": 0.59, "mean_states_per_eV_per_atom_in_ranges_from_the_fermi_level": {"−1.5 to 0 eV": 0.88, "−0.3 to 0 eV": 0.68, "0 to 0.3 eV": 0.75, "0 to 1.5 eV": 1.02}, "shares_at_the_fermi_level_percent": {"Mn 3d": 58, "Ta 5d": 17, "Cr 3d": 9, "Al 3p": 2, "the rest": 13}, "states_at_the_fermi_level_per_eV_per_atom_of_its_element": {"Ta 5d": 0.62, "Cr 3d": 0.67, "Mn 3d": 0.51, "Al 3p": 0.17}}, "structure": {"cell": {"a": 8.55, "b": 4.994, "c": 7.867, "beta": 90.43}, "sites": [["Ta", "2a", 0, 0, 0], ["Ta", "2a", 0.0156, 0, 0.3525], ["Cr", "2a", 0.3163, 0, 0.8647], ["Mn", "2a", 0.4974, 0, 0.1803], ["Mn", "2a", 0.6626, 0, 0.9284], ["Mn", "2a", 0.6787, 0, 0.4295], ["Mn", "2a", 0.8494, 0, 0.6883], ["Mn", "4b", 0.0819, 0.2476, 0.6724], ["Mn", "4b", 0.2594, 0.2483, 0.1772], ["Al", "2a", 0.3372, 0, 0.4934]], "relaxed_in": "r²SCAN", "starting_structure": "a calculated one, made by putting other elements into a structure from the Materials Project or the Crystallography Open Database and relaxing it with the learned potential PET-OMat"}, "ground_state": {"method": "r²SCAN", "program": "our DFT code", "energy_above_hull_meV_per_atom": 103, "magnetic_order": "antiferromagnetic"}, "notes_on_the_results": {"notes": ["Within 1.5 eV of the Fermi level the density of states, per eV and atom and averaged over about 0.1 eV, is highest (1.33) at the upper end of that range. Within 1.5 eV of the Fermi level it is lowest (0.57) at −0.05 eV.", "The remaining notes are on the crystal's structure and ground state.", "The crystal's relaxation began in space group P3m1 with 12 atoms in the primitive cell, and didn't keep that symmetry."]}, "run_times": {"this_property": ["Our DFT code, r²SCAN single point with density of states (24 atoms, 140 k-points, 936-point k-mesh for the density of states, spin-polarised): 7.8 min on 16 vCPUs (AMD EPYC)."]}}